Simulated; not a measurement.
{"formula": "Ca2MgPt2", "space_group": "Immm", "property": "optical response and colour of a metal", "method": {"name": "r²SCAN", "program": "dft", "known_error": "In our tests on 21 metals, its reflectance near 633 nm missed the measured one by 4 percentage points in the median, but by 19 to 28 in copper, TiN and AuAl₂, and in an earlier test by 38 in VN."}, "notes": ["The spectrum is that of independent particles, without local fields or spin–orbit coupling. The free electrons' damping isn't calculated, but taken as 0.1 eV. The transitions between bands are smeared by 0.1 eV, and their lifetimes, which would smooth peaks and dips, are left out.", "A reflectance is a flat surface's at normal incidence, and the colour is that of its mirror reflection in daylight. They and ε are means over polarisations. The film is free-standing and has that mean ε, and the sunlight is AM1.5G. The sphere is far smaller than the wavelength, and a value for a range is a mean over photon energy. The dip is the lowest clear local minimum from 390 to 750 nm, and its place is only rough.", "The lowest plasmon is taken as the first energy at which ε₁ rises through zero with an ε₂ under 2, or under 5 if that zero is sharp. The strongest peak of energy loss can lie far higher. Over 8 eV ε₁ often grazes zero, so the plasmon can be many eV wide, and another zero could have counted. Its energy hasn't been tested against measurement."], "structure": {"cell": {"a": 4.303, "b": 5.826, "c": 8.768}, "sites": [["Ca", "4i", 0, 0, 0.2999], ["Mg", "2b", 0, 0.5, 0.5], ["Pt", "4g", 0, 0.2678, 0]], "relaxed_in": "r²SCAN", "starting_structure": "a calculated one from the Materials Project"}, "values": {"unscreened_plasma_energy_of_free_electrons_eV": 5.01, "least_unscreened_plasma_energy_over_polarisations_eV": 4.16, "polarisation_of_plasmon_and_onset": "along b", "lowest_plasmon_eV": 8.72, "interband_onset_eV": null, "reflectance_percent": {"450 nm": 39, "550 nm": 45, "633 nm": 54, "650 nm": 55}, "permittivity_at_633_nm": {"ε1": -2.9, "ε2": 10}, "dip_in_reflectance": {"wavelength_nm": 500, "reflectance_percent": 33}, "interband_ε2": {"0.5 eV": 19, "0.75 eV": 25, "1 eV": 22, "1.25 eV": 12, "1.5 eV": 13, "2 eV": 9.8, "3 eV": 9.5, "5 eV": 5.2}, "plasmonic_quality_−ε1/ε2_at_633_nm": 0.28, "colour_CIELAB": {"L*": 73, "a*": 9, "b*": 8, "C*": 13}, "sunlight_absorbed_by_an_opaque_piece_percent": 44, "daylight_through_a_10_nm_film_percent": 43, "width_of_hyperbolic_range_eV": 0.0, "absorption_of_a_small_sphere_in_water_um2_per_um3": {"400 to 700 nm": 24, "700 to 1350 nm": 8.2}, "mean_interband_ε2_from_800_to_2500_nm": 18}, "ground_state": {"method": "r²SCAN", "program": "dft", "energy_above_hull_meV_per_atom": 0, "magnetic_order": "none"}, "notes_on_the_results": {"notes": ["The free electrons' plasma energy is 5.01 eV (5.3 along a, 5.5 along b and 4.2 along c). The plasmon is given for light polarised along b, where the crystal conducts best. That polarisation's ε₁ first rises through zero at 1.85 eV, but with an ε₂ of 16 that is too damped to count as a plasmon. The lowest zero that is sharp, or has little loss, is the plasmon at 8.72 eV. By axis, the lowest plasmons are: 2.40 eV along a, none under 8 eV (a zero at 1.85 eV is too damped) along b and none under 8 eV (a zero at 2.33 eV is too damped) along c.", "Up to 8 eV, the mean ε₂ of the transitions between bands has local peaks of 25 at 0.8 eV, 10 at 2.8 eV and 7.4 at 4.4 eV. For light polarised along b, the ε₂ of the transitions between bands is already over 1 at 0.3 eV, the lowest energy that is looked at, so no onset is given. A clear window, in which it stays under 1 just above the plasmon, is looked for only where the plasmon lies under 5 eV.", "At 633 nm, by axis, ε is −7.5 + 5.3i along a, 0.09 + 17i along b and −1.2 + 9.1i along c. Depending on the polarisation, it reflects 69% along a, 50% along b and 44% along c, a contrast of 25 points.", "Between 0.5 and 5 eV, a small sphere of it in water absorbs with its most prominent peak at 2.24 eV, where its cross-section for each volume is 36 μm² per μm³ and ε is −2.8 + 3.7i for the polarisation that absorbs most. By 5 eV that cross-section has risen further, to 98. The sphere's plasmon needs ε₁ near −3.5 and a small ε₂.", "From 2.33 eV to 4.68 eV, ε₁ is negative for one polarisation and positive for another, and that is the widest of several such stretches. But to count as hyperbolic it has to be larger in size than ε₂ in both, and no such range is 0.05 eV wide. Within that stretch it comes nearest at 3.96 eV, where ε is −1.3 + 5.9i along a, −4.5 + 5.1i along b and 5.7 + 6.4i along c."]}, "run_times": {"this_property": ["r²SCAN single point with independent-particle optics (5 atoms, 576 k-points, 52 empty bands): 6.8 min on 4 vCPUs (AMD EPYC)."]}}